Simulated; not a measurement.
{"formula": "Tl3La2NdTe6", "space_group": "C2/m", "property": "orbital make-up of the electronic states", "method": {"name": "r²SCAN+rVV10, with Löwdin's projections of the states", "program": "our DFT code", "known_error": "In our tests on 61 crystals, our DFT code and VASP agreed within 0.05 eV on a centre and 1 point on a share nine times in ten, but another choice of orbitals often changes a share by 10 to 60% of itself, and typically moves a centre by 0.1 eV, or by 0.3 for an early metal's d and 0.7 for a metal's p."}, "notes": ["Our DFT code projects the states on free atoms' orbitals, made orthogonal by Löwdin's method, and our own script averages over energy, so counts and shares are approximate.", "A shell's centre is the mean energy of the middle 80% of its filled states, over all its element's atoms, and its marks are the means around their 10% and 90% points. Its count includes its share of the bonds, so a formally empty shell has one too.", "Energies are from the valence-band top, and states are counted down to −12 eV, or −17 for Tl 6s, Tl 6p, La 5d, Nd 5d, Te 5s and Te 5p. A shell may have gaps between its marks, so its centre is a mean and needn't be a level. Weight in a distant band can pull a mark far out, and the centre too.", "The shares of the highest filled and the lowest empty state are means over any states that are degenerate with them. Those within 0.3 eV can differ, since a flatter band nearby can outweigh that state.", "The rest of the states lies in shells that aren't named, such as most elements' outer s, or in no orbital, as between the atoms. Most metals' empty p shells aren't projected on, so their neighbours' counts and shares take in part of that weight.", "The d shells of La and Nd are wide enough to take in part of the neighbours' states, so their weight in the filled states can be too high.", "The f shell of La is empty in the free atom, so its count is mixed in from other states, and its weight in the filled states depends much on the projection.", "r²SCAN puts the empty f levels of La too low, so their share of the lowest empty states can be too high.", "These states are calculated without spin–orbit coupling, which would split Te 5p and Tl 6p.", "The remaining notes are on the crystal's structure and ground state.", "Nd is calculated as trivalent, with its 4f electrons held in the core, so their moment and levels are left out. Its PAW file is pslibrary's, regenerated with an added f projector that was set by agreement with VASP.", "Without spin–orbit coupling, a narrow gap in r²SCAN+rVV10 of a compound of Sb, Te, Hg or Tl can be too wide as well as too narrow.", "The ground state's values with spin–orbit coupling are our DFT code's without it, plus the changes that VASP finds in r²SCAN, since our DFT code can't add it with our PAW files that hold 4f electrons in the core."], "values": {"filled_shells": {"Tl 6s": {"electrons_per_atom": 1.9, "centre_eV": -5.02, "lower_mark_eV": -6.0, "upper_mark_eV": -1.4}, "Tl 6p": {"electrons_per_atom": 1.0, "centre_eV": null, "lower_mark_eV": null, "upper_mark_eV": -1.8}, "La 5d": {"electrons_per_atom": 1.8, "centre_eV": null, "lower_mark_eV": null, "upper_mark_eV": -1.4}, "La 4f": {"electrons_per_atom": 0.2, "centre_eV": -1.6, "lower_mark_eV": -4.1, "upper_mark_eV": -0.9}, "Nd 5d": {"electrons_per_atom": 1.9, "centre_eV": null, "lower_mark_eV": null, "upper_mark_eV": -1.5}, "Te 5s": {"electrons_per_atom": 1.7, "centre_eV": -10.72, "lower_mark_eV": -11.4, "upper_mark_eV": -9.8}, "Te 5p": {"electrons_per_atom": 4.5, "centre_eV": -2.23, "lower_mark_eV": -3.8, "upper_mark_eV": -1.2}}, "shares_within_0.3_eV_of_the_valence_band_top_percent": {"Te 5p": 66, "Tl 6s": 21, "La 4f": 7, "Tl 6p": 2, "La 5d": 1, "Te 5s": 1, "Nd 5d": 1, "the rest": 1}, "shares_within_0.3_eV_of_the_conduction_band_bottom_percent": {"La 5d": 48, "Nd 5d": 28, "Te 5p": 10, "La 4f": 4, "Tl 6p": 1, "Te 5s": 1, "the rest": 8}, "shares_of_the_highest_filled_state_percent": {"Te 5p": 68, "Tl 6s": 22, "La 4f": 9, "Te 5s": 1, "the rest": 1}, "shares_of_the_lowest_empty_state_percent": {"La 5d": 51, "Nd 5d": 28, "Te 5p": 10, "Te 5s": 1, "the rest": 9}}, "structure": {"cell": {"a": 7.964, "b": 13.793, "c": 8.476, "beta": 108.25}, "sites": [["Tl", "2a", 0, 0, 0], ["Tl", "4g", 0, 0.3325, 0], ["La", "4h", 0, 0.1665, 0.5], ["Nd", "2d", 0, 0.5, 0.5], ["Te", "4i", 0.2461, 0, 0.7257], ["Te", "8j", 0.2394, 0.3354, 0.7244]], "relaxed_in": "r²SCAN+rVV10", "starting_structure": "a calculated one from the Alexandria database"}, "ground_state": {"method": "r²SCAN+rVV10", "program": "our DFT code", "energy_above_hull_meV_per_atom": 0, "magnetic_order_without_4f_moments": "none"}, "notes_on_the_results": {"notes": ["Part of Tl 6p lies far down, among the s bands, which pull its lower mark down to −10.8 eV, and can pull its centre too, which comes out at −3.98 eV, so neither is given as a value.", "Part of La 5d lies far down, among the s bands, which pull its lower mark down to −9.2 eV, and can pull its centre too, which comes out at −2.87 eV, so neither is given as a value.", "Part of Nd 5d lies far down, among the s bands, which pull its lower mark down to −8.5 eV, and can pull its centre too, which comes out at −2.73 eV, so neither is given as a value."]}, "run_times": {"this_property": ["Our DFT code, r²SCAN+rVV10 single point with density of states (12 atoms, 48 k-points, 567-point k-mesh for the density of states): 97 s on 16 vCPUs (Intel Xeon)."]}}